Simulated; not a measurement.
{"formula": "Sr(VO)2(PO4)2", "space_group": "Fdd2", "property": "electric field gradients and quadrupole couplings", "method": {"name": "r²SCAN+U (U = 1 eV on V)", "program": "dft", "known_error": "In our tests on 74 crystals, none a known magnet or with a U, 83 quadrupole couplings lay typically 10% from the measured ones, but small ones can be far off, and in four salts with nearly degenerate d orbitals Fe's Mössbauer splittings were mostly 1.6 to 3 times too large."}, "notes": ["The gradients are for atoms at rest. Vzz is the tensor's principal value of largest size. A coupling is the size of eQVzz/h, for the isotope's tabulated quadrupole moment Q (Stone, IAEA, INDC(NDS)-0833, 2021). A site's number counts its element's sites in the structure's order.", "The gradients are those of the magnetic state, whose order, uneven filling of the orbitals or slight distortion can give a site a gradient or an asymmetry that the structure's symmetry forbids. Where it makes a site's atoms differ, the largest is given. An NQR line leaves out the hyperfine field of that order, which would split it.", "The remaining notes are on the crystal's structure and ground state.", "r²SCAN+U can choose the wrong magnetic order, or give one to a crystal that really has none.", "A U can give moments to a compound with one d electron that really has none, as it does the metal SrVO₃, and VO₂, whose ions really pair."], "caution": "Some of these results are doubtful; see the notes after them.", "values": {"sites": {"Sr": {"Vzz_1e21_V_per_m2": 6.31, "asymmetry": 0.69, "isotope": "87Sr", "quadrupole_coupling_size_MHz": 46.6, "highest_NQR_line_MHz": 7.45}, "V": {"Vzz_1e21_V_per_m2": 2.38, "asymmetry": 0.36, "Vzz_axis": "at 72° to its shortest bond (to O)", "isotope": "51V", "quadrupole_coupling_size_MHz": 2.99, "highest_NQR_line_MHz": 0.632}, "P": {"Vzz_1e21_V_per_m2": 1.83, "asymmetry": 0.26}, "O1": {"Vzz_1e21_V_per_m2": -1.12, "asymmetry": 0.87, "isotope": "17O", "quadrupole_coupling_size_MHz": 0.692, "highest_NQR_line_MHz": 0.187}, "O2": {"Vzz_1e21_V_per_m2": 9.88, "asymmetry": 0.12, "isotope": "17O", "quadrupole_coupling_size_MHz": 6.12, "highest_NQR_line_MHz": 1.83}, "O3": {"Vzz_1e21_V_per_m2": 9.57, "asymmetry": 0.2, "isotope": "17O", "quadrupole_coupling_size_MHz": 5.92, "highest_NQR_line_MHz": 1.76}, "O4": {"Vzz_1e21_V_per_m2": 9.3, "asymmetry": 0.55, "isotope": "17O", "quadrupole_coupling_size_MHz": 5.76, "highest_NQR_line_MHz": 1.64}, "O5": {"Vzz_1e21_V_per_m2": 9.34, "asymmetry": 0.54, "isotope": "17O", "quadrupole_coupling_size_MHz": 5.78, "highest_NQR_line_MHz": 1.65}}}, "structure": {"cell": {"a": 11.893, "b": 15.986, "c": 7.257}, "sites": [["Sr", "8a", 0, 0, 0], ["V", "16b", 0.1108, 0.1185, 0.6051], ["P", "16b", 0.0002, 0.2094, 0.9948], ["O", "16b", 0.002, 0.0841, 0.4932], ["O", "16b", 0.0103, 0.1511, 0.8272], ["O", "16b", 0.0132, 0.3469, 0.6657], ["O", "16b", 0.103, 0.2324, 0.4849], ["O", "16b", 0.1056, 0.2654, 0.0053]], "relaxed_in": "r²SCAN+U (U = 1 eV on V)", "starting_structure": "a measured one from the Crystallography Open Database"}, "ground_state": {"method": "r²SCAN+U", "program": "dft", "energy_above_hull_meV_per_atom": 0, "magnetic_order": "ferromagnetic", "kind_of_order_is_decided_in_this_method": false}, "notes_on_the_results": {"notes": ["By Löwdin's projections, V's d orbitals hold 3.15 electrons, and dxy + dx²−y² − (dxz + dyz)/2 − dz² is −0.09, with z along the axis of Vzz. These counts move charge from anions to cations, so they compare only between sites with like neighbours, and to about 0.03 electron. A positive imbalance makes Vzz more positive, but uneven p orbitals, which aren't counted, often outweigh it.", "Where the asymmetry is near 1, Vzz's sign and axis say little.", "The remaining notes are on the crystal's structure and ground state.", "The magnetic order is undecided, since the lowest states are too close to rank with confidence.", "The gap depends on the order: in r²SCAN+U and on the same k-points, another state, with opposed spins and no net moment, has a gap that is 0.12 eV wider.", "The electrons with a U may settle in several states, and this is the lowest that a search found in this cell."]}, "run_times": {"this_property": ["r²SCAN+U single point with electric field gradients (30 atoms, 135 k-points, spin-polarised): 67 s on 16 vCPUs (Intel Xeon).", "r²SCAN+U single point (30 atoms, 135 k-points, spin-polarised): 43 s on 16 vCPUs (AMD EPYC).", "Together these used 29 vCPU-minutes."]}}